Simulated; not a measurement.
{"formula": "MnCl2", "space_group": "R-3m", "property": "lattice thermal conductivity", "of": {"temperature_K": 300}, "method": {"name": "the phonons' Boltzmann equation with three-phonon, four-phonon and isotope scattering but none by spins, and wave-like tunnelling between branches, on forces from r²SCAN+U+rVV10", "program": "The DFT code, phono3py 4.13 and FourPhonon 1.3, with our own scripts for the force constants", "known_error": "In our test of r²SCAN+rVV10 near 300 K on 14 crystals of layers or chains, and none of molecules, it was typically a factor of 1.4 from the measured value, and mostly too high. None of those was a metal or a magnet, or held hydrogen."}, "notes": ["The conductivity is a mean over directions, for the perfect lattice as it is at 0 K, whether or not that survives to this temperature.", "The force constants were fitted to the forces in 92 randomly displaced supercells, with Born charges found by perturbation theory with PBEsol+U, on the crystal as relaxed in that, with a U of 3.9 eV on Mn.", "Across weak bonds the value is the least sure: in three layered crystals, other random supercells moved it by 11 to 24%, and the ratio of the best direction to the worst by up to 37%.", "The forces are those of the antiferromagnetic state that was calculated, at 0 K. Heat that the spins carry is left out, and so is their scattering of phonons. That scattering would lower the lattice's part, above all where the spins are disordered. In our test at 300 K, MnF₂, MnO and MnTe, and NiO and Fe₂O₃ with a U, came out at 0.7 to 1.4 times their measured conductivities, but Cr₂O₃ at 3.4 times.", "The strongest bonds set the cubic forces' share, which says little of a loosely held atom.", "The carriers' medians are weighted by the heat that each mode carries, and that of the free path needn't be the product of the other two. These medians follow whichever modes still carry the heat, so more scattering can raise them.", "The carriers' speed along a direction is only its part that way, and the figures that name no direction are of the mean.", "Branches are counted from the lowest at each wavevector.", "The phonons' mesh has 5,415 wavevectors, and a listed mode's share of the heat is that of all its equivalent wavevectors together. The modes nearest Γ also stand for the longer waves that the mesh misses, so their shares, and those of the lowest frequencies, depend on the mesh.", "Tunnelling between branches is in the conductivity, and is left out of the shares of the heat and of the medians.", "The heat capacity and the diffusivity too are the vibrations' alone.", "Wavevectors q are in the reciprocal axes of the conventional cell.", "The remaining notes are on the crystal's structure and ground state.", "In our tests on five chlorides and bromides, the gap in r²SCAN with a U was up to 1.5 eV too narrow.", "r²SCAN+U+rVV10 can choose the wrong magnetic order, or give one to a crystal that really has none."], "caution": "Some of these results are doubtful; see the notes after them.", "structure": {"cell": {"a": 3.692, "c": 17.423}, "sites": [["Mn", "3a", 0, 0, 0], ["Cl", "6c", 0, 0, 0.2536]], "relaxed_in": "r²SCAN+U+rVV10 (U = 1.7 eV on Mn)", "starting_structure": "a calculated one from the Materials Project"}, "values": {"conductivity_W_per_m_K": 4.1, "conductivity_by_axis_W_per_m_K": {"a": 5.7, "b": 5.7, "c": 1.1}, "isotopically_pure_conductivity_W_per_m_K": 4.2, "conductivity_in_100_nm_grains_W_per_m_K": 3.2, "conductivity_by_axis_within_one_100_nm_grain_W_per_m_K": {"a": 4.4, "b": 4.4, "c": 0.73}, "frequency_below_which_heat_is_carried_in_100_nm_grains_cm-1": {"50%": 69, "90%": 157}, "percent_of_heat_by_the_lowest_three_branches_in_100_nm_grains": 88, "lattice_thermal_diffusivity_mm2_per_s": 2.4, "isochoric_heat_capacity_MJ_per_m3_K": 1.7, "heat_carriers": {"median_free_path_nm": 15, "median_speed_km_per_s": 2.5, "median_lifetime_ps": 5.3, "percent_of_heat_capacity_that_carries_half_the_heat": 3.3}, "heat_carriers_along_the_best_direction": {"median_speed_km_per_s": 2.2, "median_lifetime_ps": 4.6, "percent_of_heat_capacity_that_carries_half_the_heat": 2.2}, "heat_carriers_along_the_worst_direction": {"median_speed_km_per_s": 1.5, "median_lifetime_ps": 19, "percent_of_heat_capacity_that_carries_half_the_heat": 0.24}, "frequency_below_which_heat_is_carried_cm-1": {"50%": 57, "90%": 138}, "percent_of_heat_by_frequency_cm-1": {"0 to 20": 10, "20 to 40": 23, "40 to 60": 20, "60 to 80": 13, "80 to 100": 9, "100 to 120": 11, "120 to 140": 6, "140 to 160": 2, "160 to 180": 2, "180 to 200": 2, "over 200": 4}, "percent_of_heat_by_branch": {"1": 17, "2": 34, "3": 40, "4": 2, "5": 3, "6": 1, "7 to 9": 3}, "modes_that_carry_the_most_heat": [{"branch": 3, "at": "q = (1/19, 0, 0)", "equivalent_wavevectors": 6, "frequency_cm-1": 26, "speed_km_per_s": 4.7, "lifetime_ps": 41, "percent_of_heat": 3.3}, {"branch": 2, "at": "q = (1/19, 0, 0)", "equivalent_wavevectors": 6, "frequency_cm-1": 15, "speed_km_per_s": 2.7, "lifetime_ps": 84, "percent_of_heat": 2.3}, {"branch": 3, "at": "q = (0, 1/19, 1/5)", "equivalent_wavevectors": 6, "frequency_cm-1": 27, "speed_km_per_s": 4.6, "lifetime_ps": 35, "percent_of_heat": 2.1}, {"branch": 3, "at": "q = (1/19, 0, 1/5)", "equivalent_wavevectors": 6, "frequency_cm-1": 27, "speed_km_per_s": 4.5, "lifetime_ps": 31, "percent_of_heat": 1.8}, {"branch": 3, "at": "q = (1/19, 1/19, 1/5)", "equivalent_wavevectors": 12, "frequency_cm-1": 45, "speed_km_per_s": 4.5, "lifetime_ps": 15, "percent_of_heat": 1.3}, {"branch": 2, "at": "q = (1/19, 0, 1/5)", "equivalent_wavevectors": 6, "frequency_cm-1": 17, "speed_km_per_s": 2.6, "lifetime_ps": 66, "percent_of_heat": 1.3}, {"branch": 3, "at": "q = (0, 0, 1/5)", "equivalent_wavevectors": 2, "frequency_cm-1": 11, "speed_km_per_s": 2.8, "lifetime_ps": 200, "percent_of_heat": 1.2}, {"branch": 2, "at": "q = (0, 1/19, 1/5)", "equivalent_wavevectors": 6, "frequency_cm-1": 16, "speed_km_per_s": 2.6, "lifetime_ps": 60, "percent_of_heat": 1.1}], "heat_capacity_weighted_anharmonic_linewidth_percent_of_frequency": 3.1, "cubic_forces_at_classical_thermal_displacements_percent_of_harmonic": 22, "four_phonon_percent_of_heat_carrying_phonons_scattering": 10, "tunnelling_percent_of_conductivity": 3}, "ground_state": {"method": "r²SCAN+U+rVV10", "program": "dft", "energy_above_hull_meV_per_atom": 0, "magnetic_order": "antiferromagnetic"}, "notes_on_the_results": {"notes": ["The conductivity would be 13% higher without four-phonon scattering, and 6% lower in the relaxation-time approximation.", "Our own correction for the longest sound waves, which phono3py's mesh samples poorly, gives 6% of the conductivity.", "The grains' walls are taken to scatter every phonon. The conductivity in grains includes 0.13 W/(m K) of tunnelling, which was calculated again with the walls' scattering added to the modes' widths. The values by axis within one grain include tunnelling.", "Tunnelling isn't calculated again for the mean values without four-phonon scattering and with one isotope of each element, but is held at 0.13 W/(m K).", "By the fitted force constants, the lowest optical mode at Γ is 148 cm⁻¹, moving the atoms mostly perpendicular to c, with 100% of its kinetic energy on Cl; and the lowest mode of the waves that double the cell, at q = (0, 0, 3/2), is 27 cm⁻¹, moving the atoms mostly perpendicular to c, with 54% of its kinetic energy on Cl and 46% on Mn. Under 40 cm⁻¹ the fit can be off by tens of cm⁻¹, and can hide a weak instability. A mode can be low because its atoms are heavy, so these shares needn't show which atom is held most loosely.", "A separate calculation of its harmonic spectrum, by frozen waves, found no imaginary mode at its own wavevectors."]}, "run_times": {"this_property": ["Drawing of randomly displaced supercells: 1 s on 4 vCPUs (AMD EPYC).", "r²SCAN+U+rVV10 single point, 86 runs (spin-polarised): from 7 s (18 atoms, 4 k-points) to 25 s (30 atoms, 4 k-points) on 4 vCPUs (AMD EPYC), summing to 25 min.", "r²SCAN+U+rVV10 single point, 10 runs (spin-polarised): from 7 s (18 atoms, 18 k-points) to 14 s (30 atoms, 12 k-points) on 16 vCPUs (AMD EPYC), summing to 96 s.", "PBEsol+U single point (6 atoms, 100 k-points, spin-polarised): 5 s on 4 vCPUs (AMD EPYC).", "PBEsol+U relaxation, 3 runs (6 atoms, spin-polarised): from 4 s (100 k-points, 2 steps) to 8 s (100 k-points, 7 steps) on 4 vCPUs (AMD EPYC), summing to 18 s.", "PBEsol+U single point with band energies, 2 runs (6 atoms, 256 k-points, spin-polarised): 6 s (bands at 15 k-points) and 10 s (bands at 59 k-points) on 4 vCPUs (AMD EPYC).", "PBEsol+U DFPT permittivity and Born charges with their ground state (6 atoms, 100 k-points, further k-points of its own for the field's response, spin-polarised): 18 s on 4 vCPUs (AMD EPYC).", "phono3py and FourPhonon, phonon Boltzmann transport with three-phonon scattering and randomly sampled four-phonon processes, after a fit of force constants to given forces (3 atoms, 5,415 three-phonon q-points): 4.0 min on 16 vCPUs (AMD EPYC).", "Together these used 3.2 vCPU-hours."]}}